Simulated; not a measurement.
{"formula": "C", "space_group": "R-3m", "property": "phonon spectrum", "method": {"name": "harmonic phonons by finite displacements in r²SCAN+rVV10", "program": "The DFT code for the forces and phonopy 4.13 for the interpolation, with our own scripts for the force constants and sums", "known_error": "In our tests on crystals that r²SCAN makes metals without moments, the entropy at 298 K was typically 2% from the measured one and at worst 13% too low (13 crystals), the highest optical frequency at Γ, without any longitudinal shift, typically 4% and at worst 14% (14), and the zone's boundary wasn't tested."}, "notes": ["The force constants are from frozen waves at 8 distinct wavevectors, on a superlattice that is at least 8 Å across. The softest waves were calculated again with more k-points.", "The electrons are smeared by 0.15 eV, which weakens any anomaly that comes from the Fermi surface.", "The sums over the modes are given whether or not the crystal survives to each temperature, and leave out anharmonicity, thermal expansion and the electrons' part.", "The k-points can move a metal's low modes far: in our tests a denser mesh raised one by half in one metal, and made a large imaginary one real in another.", "An instability that the Fermi surface causes between the calculated wavevectors could be missed, as could a weak one to a uniform strain.", "The Debye temperature is that of a Debye spectrum with the same mean frequency, and can lie far from the usual one, which rests on the sound waves.", "Wavevectors q are in the reciprocal axes of the conventional cell."], "caution": "Some of these results are doubtful; see the notes after them.", "structure": {"cell": {"a": 2.455, "c": 10.049}, "sites": [["C", "6c", 0, 0, 0.1667]], "relaxed_in": "r²SCAN+rVV10", "starting_structure": "a measured one from the Crystallography Open Database"}, "values": {"has_imaginary_modes": false, "highest_frequency_cm-1": 1629, "optical_frequencies_at_gamma_cm-1": [882, 1592, 1592], "frequencies_at_zone_boundary_cm-1": {"q = (0, 0, 3/2)": [43, 43, 134, 886, 1605, 1605], "q = (1/2, 0, 1/2)": [487, 638, 642, 1365, 1370, 1417], "q = (0, 1/2, 1)": [499, 637, 645, 1364, 1366, 1417]}, "dispersion_cm-1": {"(ζ, 0, 0)": {"ζ = 0": [0, 0, 0, 882, 1592, 1592], "ζ = 3/8*": [348, 607, 742, 1126, 1434, 1537], "ζ = 3/4": [197, 474, 805, 833, 1496, 1619], "ζ = 9/8*": [121, 247, 423, 875, 1572, 1619], "ζ = 3/2": [499, 637, 645, 1364, 1366, 1417]}, "(ζ, ζ, 0)": {"ζ = 0": [0, 0, 0, 882, 1592, 1592], "ζ = 1/6*": [202, 609, 811, 866, 1466, 1597], "ζ = 1/4": [394, 692, 867, 1105, 1384, 1441], "ζ = 1/3*": [549, 553, 1017, 1231, 1232, 1358], "ζ = 1/2": [499, 637, 645, 1364, 1366, 1417]}, "(0, 0, ζ)": {"ζ = 0": [0, 0, 0, 882, 1592, 1592], "ζ = 3/8*": [16, 16, 51, 882, 1594, 1594], "ζ = 3/4*": [30, 30, 95, 884, 1598, 1598], "ζ = 9/8*": [40, 40, 124, 885, 1603, 1603], "ζ = 3/2": [43, 43, 134, 886, 1605, 1605]}}, "density_of_states": {"bin_width_cm-1": 100, "percent_of_modes": [1, 4, 4, 5, 7, 4, 11, 9, 9, 3, 3, 3, 4, 8, 13, 8, 5]}, "mean_frequency_cm-1": 938, "debye_temperature_of_the_mean_frequency_K": 1800, "widest_gap_cm-1": 0, "zero_point_energy_meV_per_atom": 174.5, "vibrational_free_energy_meV_per_atom": {"50 K": 174, "100 K": 174, "200 K": 172, "298 K": 168, "600 K": 136, "1000 K": 56}, "vibrational_entropy_J_per_K_mol_atoms": {"50 K": 0.3, "100 K": 1.0, "200 K": 3.1, "298 K": 5.7, "600 K": 14.3, "1000 K": 23.9}, "isochoric_heat_capacity_J_per_K_mol_atoms": {"50 K": 0.5, "100 K": 1.7, "200 K": 4.9, "298 K": 8.4, "600 K": 16.4, "1000 K": 21.0}, "isochoric_specific_heat_at_298_K_J_per_g_K": 0.698, "mean_on_site_force_constant_N_per_m": {"C": 772}, "rms_displacement_along_one_axis_at_298_K_Å": null, "rms_displacement_along_one_axis_at_0_K_Å": null, "rms_displacement_by_axis_at_298_K_Å": null}, "measured": ["Measured on C (diamond, 3-layer polytype, Fd-3m): Debye temperature 1860 K (calorimetric, fitted where Cm = half of 3R).", "Measured on C (diamond): Debye temperature 2230 K (low temperature limit).", "Measured on C (diamond, Fd-3m): Debye temperature 1860 K (approximate value).", "Measured on C (graphite): heat capacity 8.52 J/(mol K) (industrial graphite).", "Measured on C (phase not stated): heat capacity 8.53 J/(mol K).", "Measured on C (diamond, Fd-3m): highest zone-centre phonon 1332 cm⁻¹ (single crystal, T2g, Raman).", "Measured on C (diamond, Fd-3m): highest zone-centre phonon 1332 cm⁻¹ (single crystal, Raman).", "Measured on C (phase not stated): standard entropy 5.74 J/(mol K) (element's reference state).", "Measured on C (graphite, P63/mmc): standard entropy 5.7 J/(mol K) (298 K).", "Measured on C (graphite, P63/mmc): standard entropy 5.74 J/(mol K) (298.15 K)."], "ground_state": {"method": "r²SCAN+rVV10", "program": "dft", "energy_above_hull_meV_per_atom": 0, "magnetic_order": "none"}, "notes_on_the_results": {"notes": ["No mode is imaginary at the wavevectors that were calculated. Between them the interpolation dips to 6i cm⁻¹ in a few modes, which is probably its own error.", "The zone's boundary is listed only where a wave doubles the cell. The softest mode there moves the atoms mostly perpendicular to c.", "The spectrum has no gap wider than 6 cm⁻¹.", "The displacements are unsettled and may be far off, and the sums at 50 to 200 K are less sure than the rest, since they rest on the longest waves, which the interpolation makes too soft.", "The dispersion's lines are in the reciprocal axes of the conventional cell, and run from Γ up to the wave that doubles the primitive cell. A point with * is interpolated, which is least sure for the lowest branches, and can make a real mode imaginary. On a superlattice under 10 Å across, a low mode with * can be off by half or more, as one was in our test of HfVGe. Here the interpolation may well make the lowest modes too soft.", "The remaining notes are on the crystal's structure and ground state.", "The ground state's bands, in r²SCAN+rVV10, touch or overlap only slightly, and that functional can close a real gap."]}, "run_times": {"this_property": ["r²SCAN+rVV10 single point (2 atoms, 12,544 k-points): 14 s on 4 vCPUs (Intel Xeon).", "r²SCAN+rVV10 single point, 17 runs: from 11 s (4 atoms, 6,272 k-points) to 78 s (8 atoms, 3,136 k-points) on 16 vCPUs (Intel Xeon), summing to 6.7 min.", "phonopy, phonon spectrum and thermal properties from given force constants (2 atoms): 2 s on 4 vCPUs (Intel Xeon).", "phonopy, phonon density of states from given force constants (2 atoms): 2 s on 4 vCPUs (AMD EPYC).", "phonopy, phonon dispersion from given force constants (2 atoms): 1 s on 4 vCPUs (AMD EPYC).", "Together these used 1.8 vCPU-hours."]}}